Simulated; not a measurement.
{"fragment": "Ir(acac)3", "formula": "IrC15H21O6", "covered_by": "acac*, 2 in the cell, or 1.1 a nm²", "abbreviations": {"acac": "acetylacetonate, C5H7O2"}, "face": "Ir(211)", "about": "Part of a network of reactions for the thermal atomic layer deposition of Ir on itself. The slab was cut from the crystal at rev-vdW-DF2's lattice (a = 3.859 Å), and is 8.5 Å thick, with its lowest 50% of atoms held. It has (111) terraces three atoms wide, between (100) steps. In rev-vdW-DF2's tests of this slab with Cl, CO and an adatom, a finer k-mesh than the energies' moved an energy of adsorption by up to 0.008 eV (0.4%), a wider cell (where the site was the same) by 0.009 eV (0.5%), and more held layers by 0.02 eV (1.2%), where the percentages are of those energies' mean size.", "method": "Plane-wave PAW DFT in our DFT code. rev-vdW-DF2 made the structures and vibrations, from starts that learned potentials proposed, and r²SCAN+rVV10, optB88-vdW and RPBE are single points on those structures. optB88-vdW is close kin to rev-vdW-DF2, so their agreement shows little. RPBE has no dispersion, so it binds large fragments too weakly, to the slab and to each other. A star marks what is adsorbed. Energies are electronic, with no zero-point energy unless they say so. PET-MAD ran with D3 dispersion. The slab is Ir120, with its lowest 60 atoms held, in a cell of 1.82 nm² by 32.5 Å, with a dipole correction. Its k-mesh is 2×2 shifted for structures and 2×2 shifted for energies, which are extrapolated from a Gaussian smearing of 0.2 eV. Each energy had a search for lower electronic states. rev-vdW-DF2's also tested for a magnet, and the other methods have spin only where it found one. In a bond or a structure the slab's atoms are marked (s) and the layer's (l), and z is from the slab's highest atom under the layer alone. Atoms count as bonded within 1.22 times the sum of their covalent radii plus 0.1 Å, and hollows of different stacking aren't told apart. Wavenumbers are with the slab held still, so by the reduced mass the stretch of a bond to one of its atoms is too low, by up to about half where that atom is much the lighter. The layer is held still too, so the stretch of a heavy atom's bond to one of its light atoms can be several times too low. The layer's copies are spectators, and whatever the equation names is added to them. Every structure has that same count, which stay whole on the slab but are arranged anew, and its energy is taken against the layer alone, as its own search arranged it, which needn't be the lowest way. What is added can squeeze the spectators into the rest of a small cell, which can cost more than on a wide face at this coverage. Only a metal atom that is added, bare or in a complex, may bond to spectators, and not if one of its ligands is their like. Any other bond to one counts as another species, and so as another step. Whether such a layer would form, or last at a process's temperature, isn't tested here.", "the_layer_alone_in_rev-vdW-DF2": {"copies_by_their_bonds": {"C to 1 Ir (×2); O to 1 Ir (×2)": 2}}, "known_errors": ["Against 9 binding energies of H, O and small molecules on Ru, Rh and Ir, derived from measurements, the mean absolute error was 0.33 eV (29% of the mean size) in rev-vdW-DF2, 0.49 (43%) in r²SCAN+rVV10, 0.33 (29%) in optB88-vdW and 0.29 (25%) in RPBE. In rev-vdW-DF2, all of them were too strong. RPBE's error is mostly that of NH₃ and two alkanes, which it binds too weakly or not at all. In rev-vdW-DF2, 7 differences between them of over 0.2 eV (0.61 on average) were 25% off, and 100% had the right sign. So rev-vdW-DF2 missed our pass mark (0.2 eV and 25%, with differences under 50% off and 85% right in sign). Trends between faces are barely tested. No measured case had a halogen, a precursor or a large ligand, or was on Mo or a compound.", "In all 26 whole reactions that were checked against tabulated enthalpies (of metal halides, carbonyls and RuO₄), all four methods put the way from the gaseous precursor to the film too far uphill, by a mean 1.6 to 1.9 eV a molecule (47% to 57% of the mean size). Their spread doesn't show this error, and how it's shared among the steps is unknown.", "That check is of clean faces. Among spectators only two values were checked, water's binding among O on Ru and CO's barrier to burning among O on Rh (with 0.44 of a layer, against the measured 0.5), and the mean absolute error was 0.18 eV (20% of the mean size) in rev-vdW-DF2, 0.33 (37%) in r²SCAN+rVV10, 0.18 (21%) in optB88-vdW and 0.27 (30%) in RPBE. These are too few for a pass.", "A lower arrangement may exist. A fragment that is no step's reactant has seldom had such a start.", "Of 161 random states and tops on covered faces, a search twice as long from another seed found one lower by over 0.1 eV for 29 (18%), by 1.12 eV at most, and only a higher one for 25. It found one for 1 of the 2 that had none.", "In 14 random cases with no spin in the narrower cells, VASP's r²SCAN+rVV10 gave the saddles' heights over their two ends within 0.008 eV of this program's on average (1.0% of their mean size), and 0.04 eV at worst."], "search": "The learned potential PET-MAD relaxed 56 starts, and then 32 changes to the lowest. The starts brought the free molecule down onto the layer or into a hole in it, or took its poses from the clean face, so a lower form may lie behind a barrier. Another learned potential relaxed the lowest again. DFT relaxed 3 of the proposed structures.", "reaction": "Ir(acac)3(g) → Ir(acac)3*", "its_energy_eV": {"covered": {"rev-vdW-DF2": -2.64, "r²SCAN+rVV10": -3.4, "optB88-vdW": -2.91, "RPBE": 1.03, "range": "4.43 eV, 178% of their mean size (0.76 eV without RPBE)", "signs": "differ, but only by RPBE's"}, "clean": {"rev-vdW-DF2": -3.22, "r²SCAN+rVV10": -3.99, "optB88-vdW": -3.32, "RPBE": -0.34}}, "rise_from_the_clean_face_eV": {"rev-vdW-DF2": 0.58, "r²SCAN+rVV10": 0.59, "optB88-vdW": 0.41, "RPBE": 1.37, "range": "0.96 eV, 130% of their mean size (0.18 eV without RPBE)", "signs": "agree"}, "in_rev-vdW-DF2": {"bonded": "C to 1 Ir (×3); O to 1 Ir", "bonded_on_the_clean_face": "C to 1 Ir (×3); O to 1 Ir", "bonds_to_the_slab_Å": {"C8–Ir(s)": [2.25], "C20–Ir(s)": [2.15], "O21–Ir(s)": [2.08], "C22–Ir(s)": [2.19]}, "own_bonds_Å": {"C2–C6": 1.5, "Ir1–O7": 2.01, "C6–O7": 1.28, "C6–C8": 1.44, "C8–C10": 1.44, "C10–C11": 1.5, "Ir1–O15": 2.02, "C10–O15": 1.28, "C16–C20": 1.5, "Ir1–O21": 2.04, "C20–O21": 1.41, "C20–C22": 1.45, "C22–C24": 1.45, "C24–C25": 1.49, "Ir1–O29": 2.03, "C24–O29": 1.27, "C30–C34": 1.51, "Ir1–O35": 2.01, "C34–O35": 1.29, "C34–C36": 1.4, "C36–C38": 1.4, "C38–C39": 1.5, "Ir1–O43": 2.01, "C38–O43": 1.29}, "bader_charge_e": -0.07, "bader_charges_e": {"Ir1": 1.57, "C2": 0.01, "C6": 0.76, "O7": -1.06, "C8": -0.13, "C10": 0.76, "C11": 0.01, "O15": -1.06, "C16": 0.03, "C20": 0.4, "O21": -0.97, "C22": -0.12, "C24": 0.78, "C25": 0.01, "O29": -1.05, "C30": 0.02, "C34": 0.73, "O35": -1.06, "C36": -0.05, "C38": 0.73, "C39": 0.03, "O43": -1.05}, "work_function_eV": {"the_layer_alone": 4.29, "with_it": 3.5}, "wavenumbers_cm-1": "15i 31 41 47 59 66 70 80 85 87 100 116 128 142 166 169 188 198 200 207 210 224 232 233 241 248 256 269 273 278 298 308 319 333 350 377 422 428 438 457 466 489 500 518 537 591 596 628 640 644 651 682 684 691 756 774 801 809 882 902 919 925 943 963 977 990 993 1002 1004 1011 1011 1014 1015 1018 1020 1087 1162 1185 1194 1225 1232 1262 1325 1332 1338 1340 1349 1351 1383 1386 1387 1394 1402 1403 1406 1413 1414 1421 1422 1426 1430 1434 1452 1457 1467 1491 1517 1527 2903 2904 2905 2911 2944 2952 2953 2978 2978 2981 2991 2994 3006 3011 3023 3027 3036 3049 3053 3054 3109", "to_the_nearest_spectators_Å": ["H28–H(l) 2.30", "H5–H(l) 2.31"], "structure_Å": "Ir1 0.00 0.00 3.49; C2 -1.98 -3.54 2.36; H3 -1.68 -4.45 1.82; H4 -2.18 -3.80 3.42; H5 -2.91 -3.15 1.93; C6 -0.89 -2.52 2.37; O7 -1.26 -1.33 2.65; C8 0.48 -2.95 2.21; H9 0.61 -4.04 2.20; C10 1.65 -2.27 2.71; C11 2.99 -2.92 2.56; H12 2.91 -3.96 2.22; H13 3.57 -2.38 1.79; H14 3.54 -2.86 3.51; O15 1.65 -1.16 3.35; C16 1.93 2.99 2.01; H17 1.90 4.06 1.77; H18 2.71 2.53 1.39; H19 2.22 2.86 3.07; C20 0.60 2.34 1.77; O21 0.66 0.93 1.80; C22 -0.63 2.96 2.20; H23 -0.59 4.04 2.43; C24 -1.73 2.30 2.88; C25 -3.07 2.97 2.90; H26 -3.60 2.74 3.84; H27 -3.67 2.59 2.06; H28 -2.97 4.05 2.75; O29 -1.64 1.19 3.49; C30 2.23 2.36 6.27; H31 2.34 2.31 7.36; H32 3.22 2.25 5.80; H33 1.85 3.35 5.99; C34 1.30 1.30 5.75; O35 1.15 1.33 4.47; C36 0.69 0.40 6.64; H37 0.92 0.53 7.69; C38 -0.20 -0.64 6.32; C39 -0.77 -1.50 7.42; H40 -1.87 -1.44 7.40; H41 -0.50 -2.55 7.24; H42 -0.41 -1.20 8.41; O43 -0.61 -0.97 5.15; Ir(s) 0.52 -2.50 0.00; Ir(s) -0.52 2.90 0.02; Ir(s) 0.00 0.21 -0.04; H(l) -4.68 5.38 3.49; H(l) -3.69 -0.98 1.71"}, "run_times": ["a search for a fragment's layers with the learned potential PET-MAD (260 atoms): 10,130 s on 16 vCPUs (AMD EPYC).", "anneals by molecular dynamics, and relaxations with a learned potential, and not DFT (148 atoms): 130 s on one shared H100.", "relaxations with a learned potential, and not DFT, 2 runs (148 to 191 atoms): 2 s each on one shared H100.", "rev-vdW-DF2 relaxation of a slab in our DFT code, 7 runs (148 to 191 atoms): 1,134 to 2,257 s each on 16 vCPUs (AMD EPYC, Intel Xeon).", "rev-vdW-DF2 single point on a slab in our DFT code, with a search for lower electronic states, 3 runs (148 to 191 atoms): 119 to 1,535 s each on 16 vCPUs (AMD EPYC, Intel Xeon).", "a search for a fragment's poses with the learned potential PET-MAD (163 atoms): 3,095 s on 16 vCPUs (AMD EPYC).", "a search for a fragment's poses among spectators with the learned potential PET-MAD (191 atoms): 1,339 s on 16 vCPUs (AMD EPYC).", "a run of our DFT code that needed more memory (148 atoms): 801 s on 16 vCPUs (AMD EPYC).", "rev-vdW-DF2 single point on a slab in our DFT code, with a search for lower electronic states (148 atoms): 781 s on 32 vCPUs (Intel Xeon).", "r²SCAN+rVV10 single point on a slab in our DFT code, with a search for lower electronic states, 2 runs (148 to 191 atoms): 552 to 594 s each on 16 vCPUs (Intel Xeon).", "optB88-vdW single point on a slab in our DFT code, with a search for lower electronic states, 2 runs (148 to 191 atoms): 157 to 301 s each on 16 vCPUs (AMD EPYC, Intel Xeon).", "RPBE single point on a slab in our DFT code, with a search for lower electronic states, 2 runs (148 to 191 atoms): 85 to 134 s each on 16 vCPUs (AMD EPYC).", "rev-vdW-DF2 force constants of an adsorbate by finite differences in our DFT code, 8 runs (191 atoms): 1,806 to 5,314 s each on 16 vCPUs (AMD EPYC, Intel Xeon)."]}